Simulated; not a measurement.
{"formula": "Y4IrGe3", "space_group": "Pmm2", "property": "orbital make-up of the electronic states", "method": {"name": "r²SCAN, with Löwdin's projections of the states", "program": "our DFT code", "known_error": "In our tests on 61 crystals, our DFT code and VASP agreed within 0.05 eV on a centre and 1 point on a share nine times in ten, but another choice of orbitals often changes a share by 10 to 60% of itself, and typically moves a centre by 0.1 eV, or by 0.3 for an early metal's d and 0.7 for a metal's p."}, "notes": ["Our DFT code projects the states on free atoms' orbitals, made orthogonal by Löwdin's method, and our own script averages over energy, so counts and shares are approximate.", "A shell's centre is the mean energy of the middle 80% of its filled states, over all its element's atoms, and its marks are the means around their 10% and 90% points. Its count includes its share of the bonds, so a formally empty shell has one too.", "Energies are from the Fermi level, and states are counted down to −12 eV, or −17 for Y 4d, Ge 4s and Ge 4p. A shell may have gaps between its marks, so its centre is a mean and needn't be a level. Weight in a distant band can pull a mark far out, and the centre too.", "Densities of states are of both spins, and are converged to about 5%, except beside narrow peaks and in dips. Those at the Fermi level are averaged over about 0.1 eV, so beside a steep edge they take in its tail.", "The rest of the states lies in shells that aren't named, such as most elements' outer s, or in no orbital, as between the atoms. Most metals' empty p shells aren't projected on, so their neighbours' counts and shares take in part of that weight.", "The d shell of Y is wide enough to take in part of the neighbours' states, so its weight in the filled states and at the Fermi level can be too high.", "These states are calculated without spin–orbit coupling, which would split Ir 5d."], "values": {"filled_shells": {"Y 4d": {"electrons_per_atom": 2.1, "centre_eV": -2.11, "lower_mark_eV": -6.5, "upper_mark_eV": -0.3}, "Ir 5d": {"electrons_per_atom": 8.1, "centre_eV": -2.5, "lower_mark_eV": -3.6, "upper_mark_eV": -1.2}, "Ge 4s": {"electrons_per_atom": 1.3, "centre_eV": -8.85, "lower_mark_eV": -10.7, "upper_mark_eV": -5.5}, "Ge 4p": {"electrons_per_atom": 3.0, "centre_eV": -2.8, "lower_mark_eV": -5.4, "upper_mark_eV": -0.8}}, "states_at_the_fermi_level_per_eV_per_atom": 0.62, "mean_states_per_eV_per_atom_in_ranges_from_the_fermi_level": {"−1.5 to 0 eV": 0.59, "−0.3 to 0 eV": 0.63, "0 to 0.3 eV": 0.68, "0 to 1.5 eV": 0.58}, "shares_at_the_fermi_level_percent": {"Y 4d": 58, "Ge 4p": 18, "Ir 5d": 11, "Ge 4s": 1, "the rest": 12}, "states_at_the_fermi_level_per_eV_per_atom_of_its_element": {"Y 4d": 0.72, "Ir 5d": 0.54, "Ge 4s": 0.016, "Ge 4p": 0.3}}, "structure": {"cell": {"a": 3.998, "b": 4.197, "c": 10.755}, "sites": [["Y", "1a", 0, 0, 0], ["Y", "1b", 0, 0.5, 0.4867], ["Y", "1c", 0.5, 0, 0.7125], ["Y", "1d", 0.5, 0.5, 0.2175], ["Ir", "1a", 0, 0, 0.274], ["Ge", "1b", 0, 0.5, 0.7687], ["Ge", "1c", 0.5, 0, 0.4322], ["Ge", "1d", 0.5, 0.5, 0.9305]], "relaxed_in": "r²SCAN", "starting_structure": "a calculated one from the Alexandria database"}, "ground_state": {"method": "r²SCAN", "program": "our DFT code", "energy_above_hull_meV_per_atom": 64, "magnetic_order": "none"}, "repeats": [{"of": "the analysis of the shells", "report": ["Our own script projected VASP's r²SCAN states of our DFT code's structure on free atoms' orbitals, made orthogonal by Löwdin's method, so counts and shares are approximate.", "Filled states per atom, of the shells that this analysis covers, with their centre, and in brackets their mean energies around the 10% and the 90% mark: Y 4d, 2.0 electrons at −2.13 eV (−6.59 to −0.31); Ir 5d, 8.0 electrons at −2.49 eV (−3.58 to −1.15); Ge 4s, 1.3 electrons at −8.83 eV (−10.74 to −5.33); Ge 4p, 2.9 electrons at −2.77 eV (−5.33 to −0.76).", "Energies are from the Fermi level, and states are counted down to −12 eV, or −17 for Y 4d, Ge 4s and Ge 4p. A shell may have gaps between its marks, and a little weight in a distant band can pull either one far out. The d shell of Y is wide enough to take in part of its neighbours' states, so its count can be too high."]}, {"of": "the analysis of the Fermi level", "report": ["Our own script projected VASP's r²SCAN states of our DFT code's structure on free atoms' orbitals, made orthogonal by Löwdin's method, so counts and shares are approximate.", "States at the Fermi level, per eV and per atom of each element: Y 4d 0.720, Ir 5d 0.549, Ge 4s 0.017 and Ge 4p 0.295. So the states there are 58% Y 4d, 11% Ir 5d, 1% Ge 4s, 18% Ge 4p and 13% in other orbitals. The d shell of Y is wide enough to take in part of its neighbours' states, so its share can be too high.", "All the states, of both spins, per eV and atom: 0.626 at the Fermi level. Below it they average 0.624 over 0.3 eV and 0.589 over 1.5 eV, and above it 0.685 and 0.582.", "Within 1.5 eV of the Fermi level, and averaged over about 0.1 eV, that density is highest (0.96) at +1.30 eV. It is lowest (0.35) at +0.65 eV."]}], "notes_on_the_results": {"notes": ["Within 1.5 eV of the Fermi level the density of states, per eV and atom and averaged over about 0.1 eV, is highest (0.96) at +1.30 eV. Within 1.5 eV of the Fermi level it is lowest (0.35) at +0.65 eV."]}, "run_times": {"this_property": ["Our DFT code, r²SCAN single point with density of states (8 atoms, 324 k-points, 1,632-point k-mesh for the density of states): 49 s on 16 vCPUs (AMD EPYC)."]}}